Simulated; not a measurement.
{"formula": "CdSnAs2", "space_group": "I-42d", "property": "the gap and the moments in HISS, a hybrid with two range separations", "method": {"name": "a middle-range hybrid, starting from the crystal as relaxed in r²SCAN+rVV10", "program": "dft", "run_in": "HISS", "in_general": "HISS has exact exchange only at middle range (Lucero et al., 2012). Spin–orbit coupling and zero-point motion are left out. Allowing for those, in our tests it usually beat HSE06 in main-group semiconductors above 1.5 eV (tetrahedral ones mostly within 0.3), copper and silver halides, and wide-gap ionic crystals, though there it stays too narrow. Narrower gaps were too wide, and transition-metal oxides' by up to 3 eV. The DFT code gives the levels and the moments, and our own scripts find the band edges among them.", "caveats": ["The authors of HISS fitted its three parameters partly to the band gaps of a small set of solids, and this crystal may have been among them."]}, "notes": ["The DFT code calculated the crystal as relaxed in r²SCAN+rVV10, with no atom moved, in HISS, which has exact exchange only at middle range, on PBE: at most 36%, where two electrons are 0.8 Å apart, and none where they meet or are far apart."], "values": {"band_gap_by_HISS_in_eV": 0.57, "excess_of_the_least_direct_gap_over_the_band_gap_by_HISS_in_eV": 0}, "structure": {"cell": {"a": 6.115, "c": 11.967}, "sites": [["Cd", "4a", 0, 0, 0], ["Sn", "4b", 0, 0, 0.5], ["As", "8d", 0.2541, 0.25, 0.125]], "relaxed_in": "r²SCAN+rVV10", "starting_structure": "a calculated one from the Materials Project"}, "notes_on_the_results": {"notes": ["Band gap (HISS): 0.57 eV, direct, at Γ.", "Band gap (r²SCAN+rVV10): none, or under 0.05 eV, as the valence and conduction bands touch or nearly do. They are at most 0.01 eV apart, and the search goes no further. The density of states at the Fermi level, averaged over about 0.1 eV, is under 0.02 per eV per atom."]}, "run_times": {"this_calculation": ["HISS single point with band energies, 2 runs (8 atoms, 75 k-points): 48 s (bands at 1 k-point) and 54 s (bands at 3 k-points) on 16 vCPUs (AMD EPYC)."]}}